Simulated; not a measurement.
{"material": "amorphous SiO₂/largely crystalline HfO₂ with an oxide layer of 75% La and 25% Al", "family": "dipole layers between amorphous silica and largely crystalline hafnia", "design": {"dopant": "La", "codopant": "Al", "share": 25}, "added_cations_1e14_per_cm2": {"Al": 1.81, "La": 5.44}, "method": "Learned potentials made this structure. NEP89 quenched the two films, and PET-MAD relaxed them, and then, with every mass set to 25 u, melted the middle of the stack at 5000 K, held it at 3200 K for 4.5 ps, cooled it to 1400 K in 9 ps and then to 100 K, and relaxed it. r²SCAN at 500 eV (PAW, Γ point, dipole correction) then relaxed it for up to 12 steps, towards 0.12 eV/Å. Atoms tagged 0 stayed where the potentials put them, and those tagged 2 moved as one body. The undoped stacks' and crystalline oxides' values were calculated beforehand in the DFT code, with the same PAW files. A threshold shift is the vacuum step of a blank, which is the same stack with a layer of HfO₂, less this stack's.", "check_against_measurements": "This method missed its check: for six elements, differences between mean shifts were 0.32 V off, where 0.25 was allowed and predicting no change gives 0.44. That supports a large change's direction, and not its size. The other quantities are unchecked. Measured with Al alone, in other stacks: +40 mV for each 10¹⁴/cm² (Suarez-Segovia et al., IEEE Electron Device Letters), and +0.12 V for 0.56 nm of its oxide (Zheng et al., IEEE Transactions on Electron Devices, 2022).", "limits": "There is no silicon channel, gate metal or fixed charge, and the layer was put at the interface by hand. The potentials have no explicit long-range electrostatics. PET-MAD's energies favour large dipoles more than r²SCAN's do, so it probably exaggerates differences between layers. The slab's free faces can set its gap. The melt's height is fixed by an assumed volume for each oxide, which the added thickness mostly repeats.", "note": "This is one small glass. Its step scatters from glass to glass by 0.6 to 1.2 V, depending on the layer, so only the mean of many is a prediction. A state's shares are as the DFT code divides it among the atoms, and another division would give other shares.", "zero_of_the_shifts": "The blank only adds HfO₂ to HfO₂, which should shift nothing, yet its vacuum step lies 0.26 ± 0.05 V from that of the stack with no layer, for an unknown cause. So the zero of these shifts is unsure by about that much, and those from the blank were mostly more negative than the measured ones.", "threshold_shift_of_all_cells_V": {"mean": -0.486, "standard_error": 0.073, "cells": 128, "mean_from_the_stack_with_no_layer": -0.221}, "r2SCAN": {"vacuum_step_hafnia_less_silica_eV": -1.27, "slab_gap_eV": 4.149, "highest_filled_state_shares": {"Si": 0.0, "O": 0.93, "Hf": 0.04, "La": 0.02, "Al": 0.0}, "lowest_empty_state_shares": {"Si": 0.0, "O": 0.39, "Hf": 0.61, "La": 0.0, "Al": 0.0}, "threshold_shift_V": -0.752, "largest_force_left_eV_per_angstrom": 0.048, "dopants": {"Al": {"effective_coordination_number": 3.97, "oxygen_bond_angstrom": 1.757, "share_of_its_oxygens_on_Si": 0.25, "share_of_its_oxygens_on_Hf": 0.62}, "La": {"effective_coordination_number": 5.8, "oxygen_bond_angstrom": 2.453, "share_of_its_oxygens_on_Si": 0.35, "share_of_its_oxygens_on_Hf": 0.69}}, "Si_O_Si_bridges": 43, "oxygens_on_one_Si": 10, "O_O_bonds": 0}, "structure_from_the_learned_potentials": {"cell_angstrom": [10.5, 10.5, 29.0], "elements": "Si O Si O Si O Si Si O O O Si O Si O O O Si O O O O Si O Si O O O O Si O O O O O O Si Si Si Si Si O O O O O Si O O O O O O O O O Si O O O Si Si O O O Si O Si O O Si Si O O Hf Hf O O Hf O Hf O O O O Hf Hf O Hf O Hf O O Hf O O O O O Hf O Hf O O O O Hf O O O O Hf O O Hf O O Hf Hf O O Hf O Hf Hf O Hf O O O Hf O O O Hf O O O O O O Hf Hf O O La La Al O La O La La O O O O O O La Al O O O", "tags": "01010000111111011111110110011001001011101000011110000010000101001101001012122112212112211222111221112121111122121111221112221212122122122212122211111111111111111111", "positions_angstrom": [[3.743, 9.258, 7.212], [5.152, 2.728, 11.328], [0.996, 9.025, 6.371], [4.143, 0.709, 10.14], [5.669, 6.847, 7.379], [3.729, 0.395, 7.426], [1.188, 6.043, 6.052], [9.689, 3.949, 5.82], [1.541, 3.214, 17.841], [1.555, 7.468, 12.932], [9.121, 4.07, 12.218], [8.706, 1.171, 9.274], [1.178, 7.581, 10.185], [2.233, 3.877, 11.511], [6.398, 7.084, 8.804], [9.948, 6.452, 11.826], [6.062, 5.321, 16.333], [8.574, 5.64, 12.171], [0.074, 4.472, 9.862], [8.548, 0.004, 10.348], [7.98, 5.946, 13.595], [0.828, 3.022, 11.815], [3.985, 4.706, 6.173], [3.334, 1.147, 12.534], [3.311, 10.474, 11.322], [5.349, 4.508, 5.247], [6.988, 3.467, 7.081], [9.048, 2.428, 10.227], [3.992, 9.207, 12.059], [10.188, 5.199, 8.486], [9.614, 4.097, 7.447], [9.042, 9.573, 12.748], [8.946, 6.193, 8.77], [3.477, 3.138, 6.411], [1.919, 5.436, 11.408], [4.702, 2.614, 8.493], [4.337, 2.511, 12.758], [2.261, 3.766, 16.434], [4.276, 2.322, 10.012], [4.295, 1.884, 7.108], [9.977, 3.458, 10.972], [2.595, 9.152, 6.063], [4.532, 5.652, 7.423], [8.241, 4.316, 5.115], [0.747, 9.041, 7.982], [2.879, 3.17, 10.208], [1.02, 6.777, 11.596], [8.116, 8.105, 10.541], [3.584, 4.658, 16.524], [8.18, 1.117, 6.076], [0.695, 7.567, 5.704], [9.844, 1.242, 8.086], [0.072, 10.287, 5.883], [0.232, 5.026, 5.234], [1.963, 9.985, 10.498], [2.716, 5.594, 5.648], [6.854, 4.629, 5.929], [5.634, 1.477, 6.296], [7.288, 1.22, 8.487], [6.552, 9.558, 12.103], [9.772, 1.103, 6.435], [8.065, 9.433, 11.477], [5.046, 8.304, 6.876], [3.22, 8.6, 8.606], [7.55, 5.681, 10.899], [7.736, 6.784, 9.702], [6.85, 6.189, 6.439], [1.747, 8.827, 9.315], [0.929, 5.877, 7.663], [10.278, 2.436, 5.636], [5.31, 9.041, 13.043], [7.044, 1.832, 6.991], [9.451, 8.25, 20.244], [3.026, 3.052, 21.872], [5.413, 1.401, 18.559], [1.777, 6.544, 23.459], [5.88, 4.798, 23.883], [1.808, 8.344, 19.607], [2.864, 10.073, 19.68], [0.631, 4.795, 23.885], [1.778, 3.046, 23.459], [4.196, 1.314, 20.261], [8.276, 3.046, 21.873], [9.039, 6.534, 17.796], [6.015, 0.968, 16.638], [9.689, 8.294, 22.355], [7.028, 3.046, 23.459], [4.489, 10.043, 18.381], [2.702, 3.087, 19.798], [0.633, 8.295, 23.879], [4.44, 8.298, 22.354], [5.555, 10.048, 22.069], [4.143, 4.793, 20.071], [5.1, 4.799, 18.105], [4.104, 2.901, 18.231], [0.633, 1.297, 23.882], [8.274, 6.549, 21.872], [1.898, 10.374, 17.711], [3.922, 6.644, 18.126], [5.318, 8.093, 18.603], [3.074, 4.8, 23.831], [8.204, 6.699, 19.66], [0.303, 6.543, 22.069], [7.172, 8.631, 19.159], [4.257, 8.324, 20.282], [10.046, 8.209, 15.243], [8.463, 10.037, 19.779], [7.06, 1.07, 19.646], [0.305, 3.047, 22.068], [3.024, 10.046, 21.871], [5.625, 8.33, 16.557], [9.69, 4.794, 22.356], [1.579, 4.661, 20.193], [2.3, 8.27, 15.564], [0.337, 1.264, 18.083], [8.615, 1.709, 14.393], [8.325, 1.3, 23.83], [1.776, 10.045, 23.456], [9.383, 10.32, 14.593], [0.111, 1.129, 16.051], [6.623, 3.326, 18.449], [9.69, 1.297, 22.355], [5.882, 1.296, 23.884], [7.026, 6.547, 23.458], [8.21, 2.897, 19.714], [3.075, 8.296, 23.829], [2.531, 6.375, 19.736], [3.074, 1.298, 23.824], [9.621, 10.153, 18.172], [8.322, 4.798, 23.827], [4.44, 4.798, 22.356], [8.997, 4.82, 19.986], [8.325, 8.297, 23.831], [8.274, 10.048, 21.873], [10.191, 4.782, 17.579], [5.554, 3.047, 22.07], [3.025, 6.547, 21.872], [5.883, 8.299, 23.882], [9.513, 1.341, 20.223], [0.301, 10.046, 22.069], [8.97, 4.414, 15.945], [4.442, 1.296, 22.353], [7.028, 10.047, 23.46], [5.554, 6.549, 22.068], [5.039, 10.01, 14.375], [0.576, 8.275, 17.551], [4.092, 6.745, 15.387], [1.042, 8.362, 14.301], [5.434, 7.564, 13.669], [10.424, 3.114, 14.459], [2.315, 2.592, 15.334], [2.664, 0.312, 15.39], [6.922, 3.034, 15.538], [0.999, 4.709, 15.928], [6.354, 6.232, 19.045], [0.946, 10.116, 14.047], [1.135, 6.149, 18.199], [1.655, 1.312, 19.754], [3.207, 3.715, 12.796], [7.843, 6.952, 15.579], [6.11, 9.899, 15.799], [9.476, 2.907, 18.162], [7.753, 9.494, 15.418], [5.273, 2.566, 14.024]]}, "structure_after_r2SCAN": {"cell_angstrom": [10.5, 10.5, 29.0], "elements": "Si O Si O Si O Si Si O O O Si O Si O O O Si O O O O Si O Si O O O O Si O O O O O O Si Si Si Si Si O O O O O Si O O O O O O O O O Si O O O Si Si O O O Si O Si O O Si Si O O Hf Hf O O Hf O Hf O O O O Hf Hf O Hf O Hf O O Hf O O O O O Hf O Hf O O O O Hf O O O O Hf O O Hf O O Hf Hf O O Hf O Hf Hf O Hf O O O Hf O O O Hf O O O O O O Hf Hf O O La La Al O La O La La O O O O O O La Al O O O", "tags": "01010000111111011111110110011001001011101000011110000010000101001101001012122112212112211222111221112121111122121111221112221212122122122212122211111111111111111111", "positions_angstrom": [[3.743, 9.258, 7.212], [5.15, 2.671, 11.293], [0.996, 9.025, 6.371], [4.147, 0.654, 10.08], [5.669, 6.847, 7.379], [3.729, 0.395, 7.426], [1.188, 6.043, 6.052], [9.689, 3.949, 5.82], [1.62, 3.09, 17.571], [1.628, 7.304, 12.842], [9.131, 3.98, 12.176], [8.707, 1.091, 9.249], [1.179, 7.544, 10.132], [2.241, 3.809, 11.424], [6.398, 7.084, 8.804], [9.974, 6.336, 11.743], [6.134, 5.227, 16.07], [8.582, 5.542, 12.076], [0.031, 4.38, 9.818], [8.582, -0.2, 10.16], [7.932, 5.888, 13.455], [0.847, 2.948, 11.746], [3.985, 4.706, 6.173], [3.319, 1.092, 12.468], [3.284, 10.441, 11.247], [5.349, 4.508, 5.247], [6.988, 3.467, 7.081], [9.051, 2.261, 10.299], [3.979, 9.145, 11.901], [10.188, 5.199, 8.486], [9.614, 4.097, 7.447], [9.084, 9.526, 12.611], [8.946, 6.193, 8.77], [3.477, 3.138, 6.411], [1.941, 5.356, 11.24], [4.702, 2.614, 8.493], [4.32, 2.451, 12.709], [2.35, 3.646, 16.175], [4.28, 2.263, 9.987], [4.295, 1.884, 7.108], [9.975, 3.362, 10.932], [2.595, 9.152, 6.063], [4.532, 5.652, 7.423], [8.241, 4.316, 5.115], [0.747, 9.041, 7.982], [2.861, 3.069, 10.14], [1.04, 6.68, 11.501], [8.089, 7.946, 10.619], [3.657, 4.551, 16.261], [8.18, 1.117, 6.076], [0.695, 7.567, 5.704], [9.844, 1.242, 8.086], [0.072, 10.287, 5.883], [0.232, 5.026, 5.234], [1.916, 9.987, 10.452], [2.716, 5.594, 5.648], [6.854, 4.629, 5.929], [5.634, 1.477, 6.296], [7.288, 1.22, 8.487], [6.552, 9.582, 11.948], [9.772, 1.103, 6.435], [8.073, 9.363, 11.388], [5.046, 8.304, 6.876], [3.22, 8.6, 8.606], [7.554, 5.512, 10.802], [7.711, 6.701, 9.695], [6.85, 6.189, 6.439], [1.738, 8.811, 9.3], [0.929, 5.877, 7.663], [10.278, 2.436, 5.636], [5.32, 8.985, 12.846], [7.044, 1.832, 6.991], [9.523, 8.138, 19.923], [3.095, 2.931, 21.551], [5.494, 1.294, 18.264], [1.846, 6.423, 23.138], [5.949, 4.677, 23.562], [1.903, 8.215, 19.355], [2.95, 9.959, 19.374], [0.699, 4.674, 23.564], [1.846, 2.925, 23.138], [4.275, 1.185, 19.951], [8.344, 2.924, 21.552], [9.142, 6.424, 17.541], [6.131, 0.864, 16.384], [9.758, 8.173, 22.034], [7.096, 2.925, 23.138], [4.553, 9.936, 18.045], [2.78, 2.967, 19.491], [0.702, 8.174, 23.558], [4.508, 8.177, 22.033], [5.623, 9.927, 21.748], [4.22, 4.675, 19.769], [5.174, 4.688, 17.807], [4.179, 2.777, 17.923], [0.701, 1.175, 23.561], [8.343, 6.428, 21.551], [1.942, 10.256, 17.492], [4.008, 6.532, 17.829], [5.388, 7.977, 18.291], [3.142, 4.678, 23.51], [8.265, 6.58, 19.368], [0.372, 6.422, 21.748], [7.252, 8.504, 18.82], [4.353, 8.235, 19.97], [10.116, 8.128, 15.072], [8.511, 9.914, 19.462], [7.136, 0.961, 19.353], [0.374, 2.925, 21.748], [3.093, 9.924, 21.55], [5.693, 8.218, 16.266], [9.759, 4.673, 22.035], [1.656, 4.538, 19.885], [2.377, 8.179, 15.393], [0.393, 1.15, 17.87], [8.68, 1.598, 14.208], [8.393, 1.179, 23.509], [1.845, 9.924, 23.135], [9.465, 10.233, 14.457], [0.193, 1.018, 15.823], [6.698, 3.212, 18.139], [9.759, 1.176, 22.034], [5.951, 1.175, 23.563], [7.095, 6.426, 23.137], [8.281, 2.779, 19.399], [3.143, 8.175, 23.508], [2.616, 6.25, 19.43], [3.143, 1.177, 23.503], [9.658, 10.049, 17.859], [8.39, 4.676, 23.506], [4.508, 4.676, 22.034], [9.078, 4.699, 19.681], [8.394, 8.176, 23.51], [8.343, 9.927, 21.552], [10.283, 4.673, 17.322], [5.622, 2.926, 21.749], [3.094, 6.426, 21.551], [5.952, 8.178, 23.561], [9.596, 1.216, 19.894], [0.37, 9.924, 21.748], [9.07, 4.326, 15.705], [4.511, 1.175, 22.032], [7.097, 9.926, 23.139], [5.622, 6.427, 21.747], [5.065, 9.939, 14.18], [0.628, 8.161, 17.346], [4.122, 6.63, 15.1], [1.112, 8.274, 14.149], [5.452, 7.493, 13.408], [10.53, 2.958, 14.274], [2.409, 2.462, 15.096], [2.761, 0.187, 15.204], [7.042, 2.963, 15.326], [1.099, 4.593, 15.664], [6.425, 6.12, 18.75], [1.028, 10.006, 13.843], [1.247, 6.03, 17.897], [1.727, 1.205, 19.509], [3.207, 3.674, 12.713], [7.894, 6.891, 15.424], [6.18, 9.806, 15.556], [9.544, 2.787, 17.86], [7.817, 9.392, 15.209], [5.253, 2.478, 13.966]]}, "run_times": ["melt and quench of 2 cells with the learned potential PET-MAD, 64 runs (164 atoms): 2,437 to 4,564 s each on 4 vCPUs (AMD EPYC, Intel Xeon).", "r²SCAN relaxation, 128 runs (164 atoms): 139 to 1,220 s each on 16 vCPUs (AMD EPYC, Intel Xeon).", "HSE06 single point, 4 runs (164 atoms): 522 to 1,167 s each on 16 vCPUs (AMD EPYC, Intel Xeon)."]}